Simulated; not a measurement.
{"formula": "CsCdPuS3", "space_group": "Cmcm", "property": "effective masses", "method": {"name": "r²SCAN+rVV10 without spin–orbit coupling or phonons, as the bare bands' conductivity masses, averaged over each edge's carriers at 300 K", "program": "The DFT code and BoltzTraP2 26.3.1"}, "notes": ["A carrier's mass is the harmonic mean over directions.", "The distance to the next band is the least at one k-point, among the states within 0.1 eV of the edge.", "A density-of-states mass is that of one band with both spins which would hold as many carriers.", "The moments are held in their order, which a real crystal may have lost at 300 K. Another order, even of nearly the same energy, can halve or double a heavy mass.", "Values are capped at 50 mₑ. A heavier mass is only rough, and the interpolation's noise can make it far too light.", "In reality an actinide's 5f bands are much changed by spin–orbit coupling and by correlation, which are left out, so the figures for any edge that is made of them are only a rough guide.", "Coordinates of k are in the reciprocal axes of the conventional cell.", "The remaining notes are on the crystal's structure and ground state.", "A partly filled 5f shell has several states in r²SCAN, and a calculation can end in one that is up to 0.1 eV per atom above the lowest, with another gap and another ranking of the magnetic orders.", "r²SCAN puts the filled 5f levels of plutonium too high and the empty ones too low, so the real gap may be much wider than r²SCAN's.", "r²SCAN+rVV10 can choose the wrong magnetic order, or give one to a crystal that really has none."], "caution": "Some of these results are doubtful; see the notes after them.", "structure": {"cell": {"a": 4.204, "b": 15.216, "c": 10.927}, "sites": [["Cs", "4c", 0, 0.2607, 0.25], ["Cd", "4c", 0, 0.5428, 0.25], ["Pu", "4a", 0, 0, 0], ["S", "4c", 0, 0.9438, 0.25], ["S", "8f", 0, 0.3813, 0.5489]], "relaxed_in": "r²SCAN+rVV10", "starting_structure": "a calculated one from the Alexandria database"}, "values": {"electron_mass_mₑ": 4.1, "electron_masses_by_direction_mₑ": {"along c": 1.9, "along a": 5.1, "along b": "over 50"}, "electron_density_of_states_mass_mₑ": 4.2, "effective_density_of_conduction_states_at_300_K_per_cm3": 2.2e+20, "conduction_bottom_at": "zone-boundary point k = (0.5, 0.5, 0)", "distance_to_the_next_conduction_band_of_its_spin_eV": 0.1, "distance_to_the_conduction_bottom_of_the_other_spin_eV": 1.05, "hole_mass_mₑ": 4.3, "hole_masses_by_direction_mₑ": {"along c": 1.9, "along a": 6.4, "along b": "over 50"}, "hole_density_of_states_mass_mₑ": 3.4, "effective_density_of_valence_states_at_300_K_per_cm3": 1.5e+20, "valence_top_at": "Γ", "distance_to_the_next_valence_band_of_its_spin_eV": 0.01, "distance_to_the_valence_top_of_the_other_spin_eV": 1.73}, "ground_state": {"method": "r²SCAN+rVV10", "program": "dft", "energy_above_hull_meV_per_atom": 1, "magnetic_order": "ferromagnetic", "kind_of_order_is_decided_in_this_method": false}, "notes_on_the_results": {"notes": ["Electrons, whose edge lies at the zone-boundary point k = (0.5, 0.5, 0): 1.85 mₑ along c, 5.12 along a and 240 along b, with a harmonic mean of 4.05. Their density-of-states mass, that of one band with both spins which would hold as many carriers as all their valleys do, is 4.20 mₑ. At the edge's own wavevector, the next band of its spin lies 0.22 eV higher. Among the states within 0.1 eV of the edge, that vertical distance falls to about 0.10 eV. The other spin's edge lies about 1.05 eV higher.", "Holes, whose edge lies at Γ: 1.86 mₑ along c, 6.36 along a and 2400 along b, with a harmonic mean of 4.31. Their density-of-states mass, that of one band with both spins which would hold as many carriers as all their valleys do, is 3.36 mₑ. At the edge's own wavevector, the next band of its spin lies 0.11 eV lower. Among the states within 0.1 eV of the edge, that vertical distance falls to about 0.01 eV. The other spin's edge lies about 1.73 eV lower.", "The gap of these bands, 0.55 eV, is well under HSE06's, 2.35, so their edges may be other states than the real ones, or have other shapes.", "The remaining notes are on the crystal's structure and ground state.", "The ground state's moments on plutonium are the spins alone, without the orbital moments that spin–orbit coupling brings. The real moments on plutonium, and their order, may be quite different, or they may vanish.", "The magnetic order is undecided, since the lowest states are too close to rank with confidence."], "on_the_method": {"known_error": "We have no test on magnets or on bands as narrow as its electrons' and holes', whose masses depend strongly on the functional, and whose real carriers often hop as small polarons."}}, "run_times": {"this_property": ["r²SCAN+rVV10 single point with band energies, 7 runs (12 atoms, 120 k-points, spin-polarised): from 56 s (bands at 1 k-point) to 2.3 min (bands at 320 k-points) on 16 vCPUs, summing to 10 min.", "BoltzTraP2, band interpolation and Boltzmann transport (12 atoms, 11 bands, 735 irreducible k-points): 16 s on 4 vCPUs (AMD EPYC).", "Together these used 2.8 vCPU-hours."]}}